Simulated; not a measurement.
{"formula": "La3YRu2", "space_group": "C2/m", "property": "orbital make-up of the electronic states", "method": {"name": "r²SCAN, with Löwdin's projections of the states", "program": "our DFT code", "known_error": "In our tests on 61 crystals, our DFT code and VASP agreed within 0.05 eV on a centre and 1 point on a share nine times in ten, but another choice of orbitals often changes a share by 10 to 60% of itself, and typically moves a centre by 0.1 eV, or by 0.3 for an early metal's d and 0.7 for a metal's p."}, "notes": ["Our DFT code projects the states on free atoms' orbitals, made orthogonal by Löwdin's method, and our own script averages over energy, so counts and shares are approximate.", "A shell's centre is the mean energy of the middle 80% of its filled states, over all its element's atoms, and its marks are the means around their 10% and 90% points. Its count includes its share of the bonds, so a formally empty shell has one too.", "Energies are from the Fermi level, and states are counted down to −12 eV, or −17 for La 5d and Y 4d. A shell may have gaps between its marks, so its centre is a mean and needn't be a level. Weight in a distant band can pull a mark far out, and the centre too.", "Densities of states are of both spins, and are converged to about 5%, except beside narrow peaks and in dips. Those at the Fermi level are averaged over about 0.1 eV, so beside a steep edge they take in its tail.", "The rest of the states lies in shells that aren't named, such as most elements' outer s, or in no orbital, as between the atoms. Most metals' empty p shells aren't projected on, so their neighbours' counts and shares take in part of that weight.", "The d shells of La and Y are wide enough to take in part of the neighbours' states, so their weight in the filled states and at the Fermi level can be too high.", "The f shell of La is empty in the free atom, so its count is mixed in from other states, and its weight in the filled states and at the Fermi level depends much on the projection."], "values": {"filled_shells": {"La 5d": {"electrons_per_atom": 2.2, "centre_eV": -1.77, "lower_mark_eV": -2.8, "upper_mark_eV": -0.4}, "La 4f": {"electrons_per_atom": 0.2, "centre_eV": -1.72, "lower_mark_eV": -2.5, "upper_mark_eV": -0.5}, "Y 4d": {"electrons_per_atom": 1.8, "centre_eV": -1.58, "lower_mark_eV": -2.7, "upper_mark_eV": -0.3}, "Ru 4d": {"electrons_per_atom": 7.4, "centre_eV": -1.92, "lower_mark_eV": -2.6, "upper_mark_eV": -1.2}}, "states_at_the_fermi_level_per_eV_per_atom": 0.64, "mean_states_per_eV_per_atom_in_ranges_from_the_fermi_level": {"−1.5 to 0 eV": 0.84, "−0.3 to 0 eV": 0.67, "0 to 0.3 eV": 0.68, "0 to 1.5 eV": 0.95}, "shares_at_the_fermi_level_percent": {"La 5d": 43, "Y 4d": 17, "Ru 4d": 15, "La 4f": 4, "the rest": 20}, "states_at_the_fermi_level_per_eV_per_atom_of_its_element": {"La 5d": 0.55, "La 4f": 0.052, "Y 4d": 0.64, "Ru 4d": 0.3}}, "structure": {"cell": {"a": 18.365, "b": 4.371, "c": 8.942, "beta": 105.7}, "sites": [["La", "4i", 0.0609, 0, 0.2024], ["La", "4i", 0.1893, 0, 0.5771], ["La", "4i", 0.3211, 0, 0.9598], ["Y", "4i", 0.4401, 0, 0.3254], ["Ru", "4i", 0.1279, 0, 0.8844], ["Ru", "4i", 0.3826, 0, 0.6171]], "relaxed_in": "r²SCAN", "starting_structure": "a calculated one from the Alexandria database"}, "ground_state": {"method": "r²SCAN", "program": "our DFT code", "energy_above_hull_meV_per_atom": 83, "magnetic_order": "none"}, "notes_on_the_results": {"notes": ["Within 1.5 eV of the Fermi level the density of states, per eV and atom and averaged over about 0.1 eV, is highest (2.10) at the lower end of that range. Within 1.5 eV of the Fermi level it is lowest (0.44) at −1.05 eV."]}, "run_times": {"this_property": ["Our DFT code, r²SCAN single point with density of states (12 atoms, 324 k-points, 2,048-point k-mesh for the density of states): 3.3 min on 16 vCPUs (Intel Xeon)."]}}